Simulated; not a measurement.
{"formula": "Mg5TeSe4", "space_group": "I-4m2", "property": "orbital make-up of the electronic states", "method": {"name": "r²SCAN+rVV10, with Löwdin's projections of the states", "program": "our DFT code", "known_error": "In our tests on 61 crystals, our DFT code and VASP agreed within 0.05 eV on a centre and 1 point on a share nine times in ten, but another choice of orbitals often changes a share by 10 to 60% of itself, and typically moves a centre by 0.1 eV, or by 0.3 for an early metal's d and 0.7 for a metal's p."}, "notes": ["Our DFT code projects the states on free atoms' orbitals, made orthogonal by Löwdin's method, and our own script averages over energy, so counts and shares are approximate.", "A shell's centre is the mean energy of the middle 80% of its filled states, over all its element's atoms, and its marks are the means around their 10% and 90% points. Its count includes its share of the bonds, so a formally empty shell has one too.", "Energies are from the valence-band top, and states are counted down to −17 eV. A shell may have gaps between its marks, so its centre is a mean and needn't be a level. Weight in a distant band can pull a mark far out, and the centre too.", "The shares of the highest filled and the lowest empty state are means over any states that are degenerate with them. Those within 0.3 eV can differ, since a flatter band nearby can outweigh that state.", "These states are calculated without spin–orbit coupling, which would split Se 4p and Te 5p.", "The remaining notes are on the crystal's structure and ground state.", "The gap in r²SCAN+rVV10 is typically 20 to 30% too narrow, by our tests."], "caution": "Some of these results are doubtful; see the notes after them.", "values": {"filled_shells": {"Te 5s": {"electrons_per_atom": 1.8, "centre_eV": -9.97, "lower_mark_eV": -10.2, "upper_mark_eV": -9.2}, "Te 5p": {"electrons_per_atom": 5.4, "centre_eV": -1.43, "lower_mark_eV": -3.1, "upper_mark_eV": -0.3}, "Se 4p": {"electrons_per_atom": 5.4, "centre_eV": -2.11, "lower_mark_eV": -3.5, "upper_mark_eV": -1.1}}, "shares_within_0.3_eV_of_the_valence_band_top_percent": {"Te 5p": 90, "Se 4p": 6, "the rest": 3}, "shares_within_0.3_eV_of_the_conduction_band_bottom_percent": {"Te 5s": 4, "Se 4p": 4, "Te 5p": 1, "the rest": 92}, "shares_of_the_highest_filled_state_percent": {"Te 5p": 97, "the rest": 3}, "shares_of_the_lowest_empty_state_percent": {"Te 5s": 5, "the rest": 95}}, "structure": {"cell": {"a": 4.274, "c": 29.983}, "sites": [["Mg", "2a", 0, 0, 0], ["Mg", "4e", 0, 0, 0.1925], ["Mg", "4e", 0, 0, 0.404], ["Te", "2c", 0, 0.5, 0.25], ["Se", "4f", 0, 0.5, 0.048], ["Se", "4f", 0, 0.5, 0.6441]], "relaxed_in": "r²SCAN+rVV10", "starting_structure": "a calculated one, made by putting other elements into a structure from the Materials Project or the Crystallography Open Database and relaxing it with the learned potential PET-OMat"}, "ground_state": {"method": "r²SCAN+rVV10", "program": "our DFT code", "energy_above_hull_meV_per_atom": 31, "magnetic_order": "none"}, "notes_on_the_results": {"notes": ["The rest of the states lies in shells that aren't named, such as most elements' outer s, or in no orbital, as between the atoms. At the conduction-band bottom it is so large that the named shells are a poor description. Most metals' empty p shells aren't projected on, so their neighbours' counts and shares take in part of that weight."]}, "run_times": {"this_property": ["Our DFT code, r²SCAN+rVV10 single point with density of states (10 atoms, 6×6×6 k-mesh, 13×13×13 k-mesh for the density of states): 33 s on 16 vCPUs (AMD EPYC)."]}}